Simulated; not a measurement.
{"formula": "NiGa2Te4", "space_group": "P1", "property": "plasma frequency and Fermi velocity", "method": {"name": "r²SCAN+rVV10", "program": "The DFT code and BoltzTraP2 26.3.1", "known_error": "In our tests on 28 metals, its plasma frequencies missed the measured ones by 13% in the median and were mostly too high, most of all in the magnets Fe and FeSn, at 1.7 and 2.6 times the measured."}, "notes": ["BoltzTraP2 interpolated the bands from 2278 irreducible k-points. The sums over the Fermi surface are at 300 K, without spin–orbit coupling. The plasma frequency is Drude's, unscreened. All electrons are taken to have one mean free path λ, which isn't calculated. Correlations that make electrons heavier are left out.", "These are the figures of the magnetic order that is given, and can change much with that order.", "The remaining notes are on the crystal's structure and ground state.", "r²SCAN+rVV10 can give a metal moments that are too large, or that the real one lacks, and can choose the wrong order."], "caution": "Some of these results are doubtful; see the notes after them.", "values": {"plasma_frequency_eV": 0.81, "rms_fermi_velocity_1e5_m_per_s": 2.73, "resistivity_times_mean_free_path_1e-16_ohm_m2": 230, "lowest_plasma_frequency_eV": 0.32, "highest_plasma_frequency_eV": 1.17, "resistivity_times_mean_free_path_along_best_axis_1e-16_ohm_m2": 127, "resistivity_times_mean_free_path_along_worst_axis_1e-16_ohm_m2": 799}, "structure": {"cell": {"a": 5.762, "b": 5.912, "c": 7.106, "alpha": 67.05, "beta": 66.4, "gamma": 89.76}, "sites": [["Ni", "1a", 0, 0, 0], ["Ga", "1a", 0.4745, 0.4923, 0.0049], ["Ga", "1a", 0.7132, 0.2326, 0.5077], ["Te", "1a", 0.088, 0.6241, 0.2741], ["Te", "1a", 0.3238, 0.4018, 0.7314], ["Te", "1a", 0.5831, 0.0833, 0.2542], ["Te", "1a", 0.8735, 0.8634, 0.7526]], "relaxed_in": "r²SCAN+rVV10", "starting_structure": "a calculated one from the Alexandria database"}, "ground_state": {"method": "r²SCAN+rVV10", "program": "dft", "energy_above_hull_meV_per_atom": 74, "magnetic_order": "antiferromagnetic"}, "notes_on_the_results": {"notes": ["The plasma frequency is 1.17 eV at 20° from the normal to the ac plane, 0.69 at 2° from a and 0.32 at 18° from [011], with a root mean square of 0.81. On their own k-mesh, these sums have 0.096 states per eV and atom at the Fermi level.", "The resistivity times λ is 127 × 10⁻¹⁶ Ω m² at 21° from the normal to the ac plane, 257 at 2° from a and 799 at 17° from [011], with a harmonic mean of 230.", "In this method it has few carriers, whose number rests on a slight overlap of the bands, so these figures are only rough.", "The remaining notes are on the crystal's structure and ground state.", "The crystal's relaxation began in space group I-4 with 7 atoms in the primitive cell, and didn't keep that symmetry.", "Another structure of this formula, one built by analogy in space group Pnma, lies 6 meV per atom below the crystal."]}, "run_times": {"this_property": ["r²SCAN+rVV10 single point with band energies, 11 runs (14 atoms, 512 k-points, spin-polarised): from 2.6 min (bands at 99 k-points) to 5.3 min (bands at 320 k-points) on 16 vCPUs (AMD EPYC), summing to 51 min.", "BoltzTraP2, band interpolation and Boltzmann transport, 4 runs (14 atoms, 8 bands): from 3 s (99 irreducible k-points) to 27 s (2,278 irreducible k-points) on 4 vCPUs (AMD EPYC), summing to 38 s.", "Together these used 14 vCPU-hours."]}}